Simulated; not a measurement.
{"formula": "MgCd2Te3", "space_group": "Cc", "property": "relaxed structure and formation energy", "method": {"name": "r²SCAN+rVV10", "program": "dft", "known_error": "On compounds with a large volume per atom in our tests, it missed measured formation enthalpies by 0.06 eV per atom and volumes by 1.7% on average. Its competing phases and elements may have used any of our builds. Put on one zero, their energies agreed within 0.13 meV per atom in nine of ten, but about one magnetic run in fifty ended in another state."}, "notes": ["A learned potential took the relaxation's first steps, and DFT finished it. No distortion of lower symmetry was looked for, except any that an order of spins or orbitals brings, so the crystal may be unstable against one.", "The values with spin–orbit coupling rest on a further run, with no atom moved. All the others leave it out.", "The hull is built from a list of measured and predicted phases of these elements, in the same method. Most of those were relaxed by a learned potential and then loosely by DFT, which in a few left the potential's cell as it was.", "A label such as Cd1 counts that element's sites, in the structure's order.", "The formation energy is relative to hcp Mg, hcp Cd and trigonal Te.", "Our list of phases has no other structure of this formula, so none was compared.", "The gap in r²SCAN+rVV10 is typically 20 to 30% too narrow, by our tests.", "With spin–orbit coupling a gap in r²SCAN+rVV10 is usually too narrow, so it needn't be nearer the real one than the gap without."], "values": {"formation_energy_eV_per_atom": -0.685, "energy_above_hull_meV_per_atom": 2, "cohesive_energy_eV_per_atom": 2.68, "band_gap_eV": 1.79, "gap_is_direct": true, "least_direct_gap_eV": 1.79, "density_g_per_cm3": 5.12, "volume_Å3_per_atom": 34.17, "magnetic_order": "none", "formation_energy_with_spin_orbit_eV_per_atom": -0.677, "band_gap_with_spin_orbit_eV": 1.53, "least_direct_gap_with_spin_orbit_eV": 1.53, "dimensions_of_bonding": 3, "is_polar": true, "nearest_neighbours_Å": {"Mg–Te": 2.78, "Cd–Te": 2.82}, "neighbours": {"Mg": "4 Te at 2.78 Å [MgTe₄ tetrahedron]", "Cd1": "4 Te (3 at 2.82 and 1 at 2.83 Å) [CdTe₄ tetrahedron]", "Cd2": "4 Te (1 at 2.82 and 3 at 2.83 Å) [CdTe₄ tetrahedron]", "Te1": "1 Mg at 2.78 Å and 3 Cd (1 at 2.82 and 2 at 2.83 Å)", "Te2": "1 Mg at 2.78 Å and 3 Cd at 2.82 Å", "Te3": "2 Mg at 2.78 Å and 2 Cd at 2.83 Å"}, "lowest_mixture_of_other_formulas": [{"formula": "CdTe", "space_group": "F-43m", "share_of_atoms": 0.667, "formation_energy_eV_per_atom": -0.517, "structure_is_from": "the Materials Project"}, {"formula": "MgTe", "space_group": "P6_3mc", "share_of_atoms": 0.333, "formation_energy_eV_per_atom": -1.029, "structure_is_from": "the Materials Project"}], "energy_above_that_mixture_meV_per_atom": 2}, "structure": {"cell": {"a": 7.946, "b": 13.766, "c": 7.953, "beta": 109.47}, "sites": [["Mg", "4a", 0, 0.0829, 0], ["Cd", "4a", 0.0007, 0.2493, 0.5018], ["Cd", "4a", 0.0013, 0.4166, 0.0012], ["Te", "4a", 0.3715, 0.0836, 0.1244], ["Te", "4a", 0.3776, 0.2522, 0.6251], ["Te", "4a", 0.3784, 0.4189, 0.1291]], "relaxed_in": "r²SCAN+rVV10", "before_relaxation": {"source": "a calculated one from the Alexandria database", "space_group": "Cc", "cell": {"a": 8.056, "b": 13.957, "c": 8.056, "beta": 109.49}, "sites": [["Mg", "4a", 0, 0.0828, 0], ["Cd", "4a", 0.0007, 0.2489, 0.5004], ["Cd", "4a", 0.0012, 0.4171, 0.0002], ["Te", "4a", 0.371, 0.0839, 0.1231], ["Te", "4a", 0.3776, 0.2521, 0.6233], ["Te", "4a", 0.3786, 0.4192, 0.1289]]}}, "notes_on_the_results": {"notes": ["Through its 4 Te, Mg shares corners with 2 Mg (Mg–Te–Mg 111°) and 10 Cd. Through its 4 Te, each Cd shares corners with 5 Mg and 7 Cd (Cd–Te–Cd 108 to 109°).", "The relaxed crystal is itself among the listed phases, one from Alexandria.", "No moments survive from a start with parallel spins.", "The band gap is direct, at Γ."]}, "run_times": {"relaxation_and_ground_state": ["The learned potential PET-MAD, first guess at the structure, which DFT may not use (12 atoms): 11 s on 4 vCPUs (Intel Xeon).", "r²SCAN+rVV10 single point, 3 runs (12 atoms): from 20 s (3×3×3 k-mesh, spin-polarised) to 34 s (96 k-points) on 4 vCPUs, summing to 79 s.", "r²SCAN+rVV10 relaxation (12 atoms, 3×3×3 k-mesh, 4 steps): 17 s on 4 vCPUs (AMD EPYC 9R45).", "r²SCAN+rVV10 single point with band energies, 2 runs (12 atoms, 3×3×3 k-mesh): 19 s (bands at 5 k-points) and 45 s (bands at 80 k-points) on 4 vCPUs (Intel Xeon 6975P-C).", "r²SCAN+rVV10+SOC single point with band energies (12 atoms, 3×3×3 k-mesh, bands at 10 k-points): 2.6 min on 4 vCPUs (Intel Xeon Platinum 8488C).", "r²SCAN+rVV10+SOC single point with band energies (12 atoms, 3×3×3 k-mesh, with a search for the band edges over many further k-points): 3 s on one H100 GPU.", "Together these used 22 vCPU-minutes and 3 s of an H100."]}}